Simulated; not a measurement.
{"formula": "CaHf(BO3)2", "space_group": "R-3", "property": "lattice thermal conductivity", "of": {"temperature_K": 300}, "method": {"name": "the phonons' Boltzmann equation with three-phonon, four-phonon and isotope scattering, and wave-like tunnelling between branches, on forces from r²SCAN", "program": "The DFT code, phono3py 4.13 and FourPhonon 1.3, with our own scripts for the force constants", "known_error": "In our test of r²SCAN near 300 K on 44 crystals that are bonded in three dimensions, it lay typically 13% above single crystals' measured values and 50% above polycrystals', and one in ten was off by a factor of 2."}, "notes": ["The crystal is taken as perfectly ordered, and any mixing of its elements on one kind of site, as in a solid solution, would usually lower the conductivity, and greatly if their masses differ widely.", "The conductivity is a mean over directions, for the perfect lattice as it is at 0 K, whether or not that survives to this temperature.", "The force constants were fitted to the forces in 142 randomly displaced supercells, with Born charges found by perturbation theory with r²SCAN.", "The strongest bonds set the cubic forces' share, which says little of a loosely held atom.", "The carriers' medians are weighted by the heat that each mode carries, and that of the free path needn't be the product of the other two. These medians follow whichever modes still carry the heat, so more scattering can raise them.", "Branches are counted from the lowest at each wavevector.", "The phonons' mesh has 1,089 wavevectors, and a listed mode's share of the heat is that of all its equivalent wavevectors together. The modes nearest Γ also stand for the longer waves that the mesh misses, so their shares, and those of the lowest frequencies, depend on the mesh.", "Tunnelling between branches is in the conductivity, and is left out of the shares of the heat and of the medians.", "The grains' walls are taken to scatter every phonon. The values by axis within one grain have the bulk crystal's tunnelling.", "Wavevectors q are in the reciprocal axes of the conventional cell.", "The values leave out spin–orbit coupling.", "The remaining notes are on the crystal's structure and ground state.", "The gap in r²SCAN is typically 20 to 30% too narrow, by our tests."], "structure": {"cell": {"a": 4.924, "c": 16.055}, "sites": [["Ca", "3a", 0, 0, 0], ["Hf", "3b", 0, 0, 0.5], ["B", "6c", 0, 0, 0.243], ["O", "18f", 0.0381, 0.4064, 0.9102]], "relaxed_in": "r²SCAN", "starting_structure": "a calculated one, made by putting other elements into a structure from the Materials Project or the Crystallography Open Database and relaxing it with the learned potential PET-OMat"}, "values": {"conductivity_W_per_m_K": 6.7, "conductivity_by_axis_W_per_m_K": {"a": 7.8, "b": 7.8, "c": 4.7}, "isotopically_pure_conductivity_W_per_m_K": 6.9, "conductivity_in_100_nm_grains_W_per_m_K": 4.4, "conductivity_by_axis_within_one_100_nm_grain_W_per_m_K": {"a": 5.2, "b": 5.2, "c": 2.7}, "frequency_below_which_heat_is_carried_in_100_nm_grains_cm-1": {"50%": 82, "90%": 228}, "percent_of_heat_by_the_lowest_three_branches_in_100_nm_grains": 77, "lattice_thermal_diffusivity_mm2_per_s": 2.8, "isochoric_heat_capacity_MJ_per_m3_K": 2.37, "heat_carriers": {"median_free_path_nm": 42, "median_speed_km_per_s": 3.0, "median_lifetime_ps": 12, "percent_of_heat_capacity_that_carries_half_the_heat": 0.83}, "frequency_below_which_heat_is_carried_cm-1": {"50%": 61, "90%": 200}, "percent_of_heat_by_frequency_cm-1": {"0 to 25": 3, "25 to 50": 27, "50 to 75": 30, "75 to 100": 16, "100 to 125": 7, "125 to 150": 1, "150 to 175": 2, "175 to 200": 3, "200 to 225": 3, "225 to 250": 2, "over 250": 4}, "percent_of_heat_by_branch": {"1": 28, "2": 31, "3": 26, "4": 2, "5": 1, "6": 2, "7 to 30": 11}, "modes_that_carry_the_most_heat": [{"branch": 3, "at": "q = (1/11, 0, 0)", "equivalent_wavevectors": 6, "frequency_cm-1": 52, "speed_km_per_s": 6.9, "lifetime_ps": 24, "percent_of_heat": 6.4}, {"branch": 2, "at": "q = (1/11, 0, 0)", "equivalent_wavevectors": 6, "frequency_cm-1": 30, "speed_km_per_s": 4.2, "lifetime_ps": 63, "percent_of_heat": 6.3}, {"branch": 1, "at": "q = (0, 1/11, 1/3)", "equivalent_wavevectors": 6, "frequency_cm-1": 34, "speed_km_per_s": 3.3, "lifetime_ps": 74, "percent_of_heat": 4.0}, {"branch": 3, "at": "q = (0, 0, 1/3)", "equivalent_wavevectors": 2, "frequency_cm-1": 36, "speed_km_per_s": 5.1, "lifetime_ps": 74, "percent_of_heat": 3.9}, {"branch": 2, "at": "q = (1/11, 0, 1/3)", "equivalent_wavevectors": 6, "frequency_cm-1": 32, "speed_km_per_s": 3.1, "lifetime_ps": 72, "percent_of_heat": 3.4}, {"branch": 1, "at": "q = (1/11, 0, 1/3)", "equivalent_wavevectors": 6, "frequency_cm-1": 30, "speed_km_per_s": 3.1, "lifetime_ps": 54, "percent_of_heat": 2.6}, {"branch": 3, "at": "q = (0, 1/11, 1/3)", "equivalent_wavevectors": 6, "frequency_cm-1": 57, "speed_km_per_s": 5.7, "lifetime_ps": 13, "percent_of_heat": 2.0}, {"branch": 1, "at": "q = (1/11, 0, 0)", "equivalent_wavevectors": 6, "frequency_cm-1": 22, "speed_km_per_s": 3.1, "lifetime_ps": 37, "percent_of_heat": 1.9}], "heat_capacity_weighted_anharmonic_linewidth_percent_of_frequency": 1.6, "cubic_forces_at_classical_thermal_displacements_percent_of_harmonic": 14, "four_phonon_percent_of_heat_carrying_phonons_scattering": 4, "tunnelling_percent_of_conductivity": 4}, "ground_state": {"method": "r²SCAN", "program": "dft", "energy_above_hull_meV_per_atom": 0, "magnetic_order": "none"}, "notes_on_the_results": {"notes": ["The conductivity would be 4% higher without four-phonon scattering, and unchanged in the relaxation-time approximation.", "Our own correction for the longest sound waves, which phono3py's mesh samples poorly, gives 14% of the conductivity.", "Tunnelling isn't calculated again for the mean values without four-phonon scattering, with one isotope of each element and in grains, but is held at 0.24 W/(m K).", "By the fitted force constants, the lowest optical mode at Γ is 154 cm⁻¹, with 41% of its kinetic energy on O, 38% on Ca and 19% on Hf; and the lowest mode of the waves that double the cell, at q = (0, 1/2, 1), is 64 cm⁻¹, with 57% of its kinetic energy on Hf, 20% on Ca and 20% on O.", "A separate calculation of its harmonic spectrum, by frozen waves, found no imaginary mode at its own wavevectors."]}, "run_times": {"this_property": ["Drawing of randomly displaced supercells: 1 s on 4 vCPUs (Intel Xeon).", "r²SCAN single point, 142 runs: from 9 s (30 atoms, 2×2×2 k-mesh) to 30 s (50 atoms, 2×2×2 k-mesh) on 4 vCPUs, summing to 44 min.", "r²SCAN single point, 4 runs (50 atoms, 12 k-points): 11 to 13 s each on 16 vCPUs, summing to 47 s.", "r²SCAN DFPT permittivity and Born charges with their ground state (10 atoms, 98 k-points, further k-points of its own for the field's response): 5 s on 16 vCPUs (AMD EPYC).", "phono3py and FourPhonon, phonon Boltzmann transport with three-phonon scattering and randomly sampled four-phonon processes, after a fit of force constants to given forces (10 atoms, 1,089 three-phonon q-points): 3.6 min on 16 vCPUs (Intel Xeon).", "Together these used 4.2 vCPU-hours."]}}